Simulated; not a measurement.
{"film": "amorphous In–Ga–Zn oxide (In:Ga:Zn = 5:1:6)", "defect": "one H in an oxygen vacancy", "method": "Plane-wave PAW DFT in VASP 6.6.1, with the potentials In_d, Ga_d_GW, Zn, O and H, at 450 eV, in a periodic amorphous cell of about 72 metal atoms, made self-consistent at the one k-point (¼, ¼, ¼). Each run begins with a rough one in PBEsol, which in a charged cell gives a BRMIX warning, as it starts from neutral atoms. Every run is a single point at a structure that r²SCAN relaxed in our DFT code, in a cell that a learned potential had quenched. A defect's structure is a minimum from a search about one site. It needn't be the lowest there, nor its charge the stable one. The cell has one defect for about 100 O, and a uniform background cancels any charge. Its O are matched to the perfect film's by the least movement, which also names any vacant site, and a distance from the defect is from the nearest of that site and its H. r²SCAN and LAK are meta-GGAs, and HSE06 is a screened hybrid. A shift is a core electron's binding energy, as XPS sees it, less its element's mean in the perfect cell. An initial-state shift has no hole, and is that of the depth of r²SCAN's 1s level, for the metals too. A shift with the hole comes from the cost in total energy of taking an electron from one atom's O 1s, In 3d, Ga 2p or Zn 2p shell and out of the cell, while the valence electrons relax, without spin, and the atoms and the other core electrons are held. That cost less the 1s level's depth is set against its mean over eight O, or two atoms of that metal, drawn at random from the perfect cell, and the difference is added to the initial-state shift. A defect's cell is aligned with the perfect one on the levels of the half of the atoms that lie furthest from the defect. The atoms described are any hydroxyl's O, the nearest metal to any H on metal and, where electrons are trapped, the nearby metal or pair of metals whose spheres gain most s electrons in r²SCAN. Beside an H, those must also match the metals that hold the electrons in our DFT code. If that leaves no O or no metal, the most changed one is added, which is that within 4 Å whose 1s level the defect moves most, up or down. In, Ga and Zn count as bonded to O within 2.65, 2.35 and 2.5 Å, and to H within 2.45, 2.2 and 2.25, and H to O within 1.3.", "film's_making": "The film is modelled by 7 cubic, periodic and stoichiometric cells of 162 atoms, with no surface and no hydrogen of their own. A learned potential cooled each from a melt, at 10 K/ps from 1,900 to 700 K, at no pressure. 1 more of this film's cells was dropped for beginning to crystallise. r²SCAN relaxed the cells to zero pressure, though a cube keeps a shear stress of about 1 GPa, and aged them: it put a vacancy (neutral, and +2) or a proton at each O, or a hydride beside each metal atom, relaxed, undid that and relaxed again, and kept any form that was over 0.04 eV lower with no O–O or metal–metal bond. A wider search can still find lower ones. A sputtered or ALD film isn't made so, and its structure may differ.", "known_errors": "An initial-state shift can have the wrong sign beside a defect: in our first 450 or so defects, r²SCAN's hole added 0.4 to 1.0 eV at a hydroxyl, and took 0.3 to 1.0 eV from a metal with trapped electrons, 0.2 ± 0.1 from a hydride's metal and 0.1 ± 0.2 from an O beside a vacancy. Beside a charged defect that was alone, with no free carriers, the shifts would be roughly 0.2 eV higher for each positive charge and lower for each negative one, which can be 100% of them, and that isn't added. The few drawn atoms leave the zero of the shifts with a hole unsure by about 0.04 eV, or 8% of a shift of 0.5 eV. In five defects' cells, a cutoff of 600 eV or four k-points moved r²SCAN's shifts by at most 0.01 eV, or 2% of their mean size. Between gases, such shifts were within about 5% of those of PySCF with all electrons, though each metal had only two or three gases. No larger cell was tried, and no second code has repeated a film.", "lab_check": "Against hydroxyls' measured O 1s shifts in eight crystalline hydroxides and oxyhydroxides, r²SCAN's were 14% (0.16 eV) off on average, mostly too small, which passes our bar of 25%. LAK's and HSE06's were 12% off. In amorphous InGaZnO₄, ZnGa₂O₄ and ZnAl₂O₄, seven separations of O 1s from a metal's line, less the same in that metal's own oxide, were 92% (0.23 eV) off in r²SCAN, which misses that bar, though the sources themselves scatter by 0.1 to 0.3 eV. The shifts of metal–metal bonds in GaSe and InSe had the right sign and were 33% too small, but are too few for a test. No shift at a vacancy or a hydride was checked.", "series": "XPS shifts: single H atoms in oxygen vacancies in amorphous In–Ga–Zn oxide (In:Ga:Zn = 5:1:6)", "cell": {"name": "cell 7, site 121", "atoms_with_no_defect": "In30 Ga6 Zn36 O90", "side_Å": 12.73, "film's_density_g/cm³": 6.14}, "charge": "+1", "hydrogen_is": "H on metal", "metals_about_the_vacant_site_in_the_perfect_film": "In2Ga", "atoms_within_4_Å_of_the_defect_or_described_below,_by_their_numbers_in_this_cell,_xyz_in_Å": "the vacant site: -0.19 -0.04 0.17; H 161: 0.00 0.00 0.00; Ga 32: 0.99 0.35 -1.18; In 9: 0.33 1.08 2.31; In 1: -2.48 -0.77 -0.50; O 83: 1.76 -0.36 2.00; O 113: -1.05 -1.98 -1.49; O 119: 0.79 2.16 -1.54; O 75: -2.83 1.08 0.41; O 135: 2.82 0.08 -0.65; O 156: -2.24 -1.73 1.42; O 82: 1.09 -0.50 -2.84; Zn 63: 2.67 -1.45 0.67; O 120: -0.23 2.81 1.45; O 136: 2.04 -2.68 -0.81; In 17: 0.09 -3.55 -0.69; O 79: -0.33 -0.25 3.81; Zn 64: -1.97 -1.04 3.21; Zn 43: 3.42 1.52 0.45; Zn 57: 0.85 3.89 0.19", "about_this_form": ["The perfect film here is a lower form of the cell, to which the search for this defect led, though the drawn atoms are the first form's."], "atoms": [{"line": "O 1s of atom 120", "is": "the most changed O within 4 Å", "neighbours_(and_how_many_O_each_metal_has)": "Zn at 1.98 Å (5 O), In at 2.01 Å (4 O), In at 2.04 Å (4 O)", "from_the_defect_Å": 3.12, "in_the_perfect_film": "Zn at 1.95 Å (4 O), In at 2.01 Å (4 O), In at 2.05 Å (5 O)", "moved_from_there_Å": 0.03, "initial-state_shift_in_r²SCAN_eV": 0.73, "of_which_the_change_from_the_perfect_film_eV": 0.34, "shift_with_the_hole_eV": {"r²SCAN": 0.77, "LAK": 0.8, "HSE06": 0.85}}, {"line": "Ga 2p of atom 32", "is": "the nearest metal to an H on metal", "neighbours": "O at 1.85, 1.86 and 1.93 Å; H at 1.58 Å; nearest metal In at 3.05 Å", "from_the_defect_Å": 1.58, "in_the_perfect_film": "O at 1.82, 1.85, 1.87 and 1.92 Å; nearest metal In at 3.03 Å", "moved_from_there_Å": 0.05, "initial-state_shift_in_r²SCAN_eV": 0.32, "of_which_the_change_from_the_perfect_film_eV": 0.25, "shift_with_the_hole_eV": {"r²SCAN": 0.13, "LAK": 0.14, "HSE06": 0.11}}], "other_atoms_within_4_Å": {"columns": "the atom (and its neighbours), its distance from the defect in Å, its initial-state shift in r²SCAN, and the change in that from the perfect film, in eV", "rows": ["In 9 (4 O, was 5 O) 2.48 0.82 0.48", "In 1 (5 O) 2.49 0.36 0.33", "O 83 (InZn2, was InZn3) 2.69 0.04 0.15", "O 113 (In2Zn, was In3Zn) 2.69 -0.01 0.01", "O 119 (In2GaZn, was In3Ga) 2.76 -0.27 0.04", "O 75 (In2Zn) 2.87 0.02 0.23", "O 135 (GaZn3) 2.90 0.64 0.00", "O 156 (InGaZn) 2.93 -0.11 0.13", "O 82 (In2GaZn) 3.08 0.01 -0.08", "Zn 63 (4 O) 3.11 0.04 -0.02", "O 136 (In2Zn2) 3.47 0.35 0.00", "In 17 (5 O) 3.62 0.09 0.02", "O 79 (InZn3) 3.65 0.34 0.04", "Zn 64 (4 O) 3.67 -0.14 0.04", "Zn 43 (4 O) 3.77 -0.02 0.01", "Zn 57 (5 O, was 4 O) 3.99 0.01 0.03"]}, "initial-state_shifts_in_r²SCAN_of_the_cell's_89_O": {"mean_change_from_the_perfect_film_of_the_10_within_4_Å_eV": 0.09, "greatest_eV": {"here": 0.85, "at_the_same_sites_in_the_perfect_film": 0.83}, "number_over_+0.8_eV": {"here": 2, "at_the_same_sites_in_the_perfect_film": 1}}, "rough_addition_to_the_shifts_beside_the_defect_if_it_were_alone,_with_no_background_or_free_carriers,_as_a_point_charge_in_the_film's_calculated_static_permittivity_eV": 0.19, "mean_seconds_for_one_hole_on_16_vCPUs,_with_the_last_two_starting_from_r²SCAN's_orbitals": {"the start in PBEsol": 198, "r²SCAN": 367, "LAK": 448, "HSE06": 2362}, "run_times": ["r²SCAN ground state, with core levels and field gradients, in VASP, 2 runs (162 atoms): 625 to 640 s each on 16 vCPUs (AMD EPYC, Intel Xeon).", "single points with a core hole in r²SCAN, then LAK, then HSE06, in VASP, 2 runs (162 atoms): 2,803 to 3,953 s each on 16 vCPUs (AMD EPYC).", "LAK ground state, with core levels and field gradients, in VASP (162 atoms): 582 s on 16 vCPUs (Intel Xeon).", "HSE06 ground state, with core levels and field gradients, in VASP (162 atoms): 2,277 s on 16 vCPUs (Intel Xeon)."]}